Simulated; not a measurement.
{"formula": "RbNa2In3I6", "space_group": "C2/m", "property": "Bader charges", "method": {"name": "r²SCAN+rVV10, with Bader's analysis of the density", "program": "our DFT code", "known_error": "In our tests on over 100 crystals, our DFT code's and VASP's mean charges of an element differed by 0.01 e in the median, and by about 0.3 e at most, in perchlorates, where our DFT code's match a calculation with all the electrons."}, "notes": ["A Bader charge is not an oxidation state: in a salt it's usually smaller, and in an alloy it also counts how the atoms share the space.", "Our own script averages the atoms' charges, and gives any maximum of the density on a bond between two like atoms of a non-metal or metalloid to those atoms.", "The values leave out spin–orbit coupling.", "The remaining notes are on the crystal's structure and ground state.", "The gap of a halide in r²SCAN+rVV10 is typically 25 to 35% too narrow, by our tests."], "structure": {"cell": {"a": 20.932, "b": 4.795, "c": 9.734, "beta": 102.1}, "sites": [["Rb", "2a", 0, 0, 0], ["Na", "4i", 0.3264, 0, 0.6577], ["In", "2c", 0, 0, 0.5], ["In", "4i", 0.3369, 0, 0.1697], ["I", "4i", 0.1721, 0, 0.5786], ["I", "4i", 0.1785, 0, 0.1111], ["I", "4i", 0.4796, 0, 0.731]], "relaxed_in": "r²SCAN+rVV10", "starting_structure": "a calculated one from the Alexandria database"}, "values": {"mean_charges_e": {"Rb": 0.81, "Na": 0.87, "In": 0.63, "I": -0.74}, "mean_basin_volumes_Å3": {"Rb": 29.1, "Na": 10.7, "In": 33.6, "I": 54.3}}, "ground_state": {"method": "r²SCAN+rVV10", "program": "our DFT code", "energy_above_hull_meV_per_atom": 54, "magnetic_order": "none"}, "run_times": {"this_property": ["Our DFT code, r²SCAN+rVV10 single point with Bader charges (12 atoms, 96 k-points): 23 s on 16 vCPUs (Intel Xeon)."]}}